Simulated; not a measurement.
{"formula": "Li4InAsO6", "space_group": "C2", "property": "point defect", "of": {"defect": "In on Li's site", "site": ["Li", "2a", 0, 0.6666, 0]}, "method": {"name": "r²SCAN supercell at one k-point, searched from several starting structures in PBEsol, corrected for its size, and set against HSE06's band edges", "program": "VASP 6.6.1, with our DFT code for the band edges and the permittivity, and pydefect 0.10.1 for the correction"}, "notes": ["The remaining notes are on the crystal's structure and ground state.", "The gap in r²SCAN is typically 20 to 30% too narrow, by our tests."], "caution": "Some of these results are doubtful; see the notes after them.", "values": {"host_band_gap_eV": 4.89, "stable_charges": [2, 1], "further_charges_may_be_stable": true, "transition_levels": [{"charges": "+2/+1", "above_valence_band_eV": null, "below_conduction_band_eV": null}], "formation_energy_with_fermi_level_at_valence_band_top_eV": {"+2": -4.5, "+1": null}, "formation_energy_with_fermi_level_in_mid_gap_eV": 0.39, "growth_for_these_energies": {"favours_the_defect": "most", "chemical_potentials_from_elements_at_0_K_eV": {"In": -0.49, "Li": -1.79}, "in_equilibrium_with": ["the phases into which the crystal would decompose, in its place", "solid Li₃AsO₄ from the Materials Project", "solid LiInO₂ from the Materials Project", "solid InAs from the Materials Project", "solid In₂O₃ from the Materials Project"]}, "opposite_growth": {"chemical_potentials_from_elements_at_0_K_eV": {"In": -3.17, "Li": -2.42}, "in_equilibrium_with": ["the phases into which the crystal would decompose, in its place", "O₂ gas at 1000 K and 1 bar", "solid LiInO₂ from the Materials Project", "solid Li₂O from the Materials Project"], "adds_to_formation_energy_eV": 2.05}, "unpaired_electrons": {"+2": 0, "+1": 1}}, "structure": {"cell": {"a": 5.172, "b": 9.079, "c": 5.083, "beta": 109.05}, "sites": [["Li", "2a", 0, 0, 0], ["Li", "2a", 0, 0.2927, 0], ["Li", "2a", 0, 0.6666, 0], ["Li", "2b", 0, 0.819, 0.5], ["In", "2b", 0, 0.4836, 0.5], ["As", "2b", 0, 0.152, 0.5], ["O", "4c", 0.218, 0.0094, 0.729], ["O", "4c", 0.2222, 0.1524, 0.2791], ["O", "4c", 0.2166, 0.2977, 0.7289]], "relaxed_in": "r²SCAN", "starting_structure": "a calculated one from the Open Quantum Materials Database"}, "ground_state": {"method": "r²SCAN", "program": "our DFT code", "energy_above_hull_meV_per_atom": 89, "magnetic_order": "none"}, "notes_on_the_results": {"notes": ["Charges from +2 to 0 were calculated, in a supercell of 96 atoms whose images lie 10.2 Å apart. There, at one mean-value k-point, away from Γ, VASP relaxed 13 defect structures with PBEsol, and then, with r²SCAN, the best at each charge that the defect held. A relaxation stops, often at its first step in the second functional, once it is predicted to gain under 4 meV more in the first or 8 meV in the second, and that gain is counted. One that runs out of steps may have up to 50 meV left. The size correction (after Kumagai and Oba) uses a static permittivity of 12.1 to 18.3 by axis. Of three sites it is on the one that is lowest at a charge of +2, by 0.00 and 0.17 eV in PBEsol. Its other charges were started only there, and on another site its levels may differ. Of the four sites that Li has, only three were calculated.", "Aligned by the mean electrostatic potential, HSE06's valence-band top lies 0.82 eV below r²SCAN's, and its conduction-band bottom 0.29 eV above r²SCAN's, whose gap is 3.78 eV with the supercell's settings. Unless it is said below, a deep level stays put while those edges move, so its depth changes by that edge's shift.", "It isn't known whether the defect can turn negative.", "At a charge of +2, it has 6 O at 2.10 to 2.24 Å, where Li had 6 O at 2.04 to 2.33 Å. At a charge of +1 the defect has the localised electron. 30% of its orbital is on one As, with 58% in all on five O nearby. The As's 6 bonds to O, of 1.81 to 1.94 Å, change by between −0.01 and +0.47 Å.", "These energies put the crystal 89 meV per atom above its competing phases of other formulas, so it is taken as level with them, which narrows the chemical potentials' range or fixes them.", "The following capture's numbers are only for information, and aren't settled, since the energy of one of its two charges isn't. At a charge of +1 the defect can capture a hole from the valence-band top, which frees 3.13 eV. The atoms then move, by 2.9 amu^½ Å in mass-weighted distance, and give 2.07 eV to phonons, so the emission peaks at 1.06 eV. Of that relaxation, 0.44 eV is the correction for the cell's size, mostly for the ions' polarisation beyond it. The motion and its forces are only those within the cell. By the forces that set off that motion, the phonons' mean energy is 52 meV, and so the Huang–Rhys factor is 40. That makes the band 0.77 eV wide at half its height in the cold, and 0.88 eV at 300 K. The two states' parabolas cross 0.13 eV up, which is the classical barrier to capture without light. Any error in HSE06's gap passes into these energies.", "These further numbers aren't settled. By r²SCAN's own states, at +2, +1 and 0, without the trapped one, the metastable (+1/0) lies 0.57 eV below the conduction-band bottom, and (+2/0) lies 0.56 eV below the conduction-band bottom.", "At a charge of +1 the electron is loosely trapped. In our tests such ones came out up to 1.1 eV deeper than in HSE06, so that charge's energy and levels aren't settled. Whether a charge more negative than +1 is stable isn't known, since that turns on an energy that this method can't give.", "These numbers aren't settled, and are only for information. With the Fermi level at the valence-band top, the formation energy came out at −1.37 eV at a charge of +1 and 3.49 eV or less at 0. A bound isn't a run's energy, but that of the next charge with a weakly bound carrier added. A localised carrier's energy is from an orbital of the distorted cell without it, and moves with its band edge from r²SCAN to HSE06. Counted from the valence-band top, the runs put the level (+2/+1) at 3.13 eV.", "O₂ is taken as no richer than at 1000 K and 1 bar, and all else is at 0 K. With the Fermi level less than 2.25 eV above the valence-band top its energy is below zero, so it would form until it had pushed the Fermi level back. No growth is in equilibrium with so unstable a crystal. Its own atoms' chemical potentials are on average 0.09 eV higher than those that are used, and one element's may be many times that, which would shift the formation energies, but not the levels.", "Only the nearest neighbours are listed, so longer bonds may be left out. HSE06 often makes so wide a gap too narrow, by a few tenths of an eV or, in the widest, by over 2 eV, so levels may lie further from one edge or both than is given, and one just inside the true gap may be missed. The edges' error also passes into the formation energies of charged states, and of those with a shallow or localised carrier."], "on_the_method": {"known_error": "This sort of defect wasn't checked systematically, but donors' levels deeper than 0.1 eV were 0.4 eV from measured ones on average, and anion vacancies' 0.6 eV; formation energies were 0.5 eV off for Schottky and Frenkel pairs, nearly all in halides, and a like calculation of neutral oxygen vacancies was 0.8 eV off."}}, "run_times": {"this_property": ["Our DFT code, r²SCAN single point (12 atoms, 100 k-points): 17 s on 4 vCPUs (Intel Xeon).", "Our DFT code, HSE06 single point with band energies (12 atoms, 48 k-points, bands at 1 k-point): 2.2 min on 16 vCPUs (Intel Xeon).", "Our DFT code, r²SCAN single point with band energies (12 atoms, 192 k-points, bands at 4 k-points): 28 s on 4 vCPUs (Intel Xeon).", "Our DFT code, r²SCAN DFPT Γ-point phonons, permittivity and Born charges with their ground state (12 atoms, 100 k-points, further k-points of its own for the field's response): 37 s on 16 vCPUs (Intel Xeon).", "pydefect, finite-size charge corrections, 14 runs: 2 to 4 s each on 4 vCPUs (AMD EPYC), summing to 30 s.", "Its runs, timed or not, include those on the perfect crystal, and any on an element, but not those behind its hull of competing phases."]}}